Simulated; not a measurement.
{"formula": "In5Sb", "space_group": "Cmmm", "property": "optical response and colour of a metal", "method": {"name": "r²SCAN", "program": "dft", "known_error": "In our tests on 21 metals, its reflectance near 633 nm missed the measured one by 4 percentage points in the median, but by 19 to 28 in copper, TiN and AuAl₂, and in an earlier test by 38 in VN."}, "notes": ["The spectrum is that of independent particles, without local fields or spin–orbit coupling. The free electrons' damping isn't calculated, but taken as 0.1 eV. The transitions between bands are smeared by 0.1 eV, and their lifetimes, which would smooth peaks and dips, are left out.", "A reflectance is a flat surface's at normal incidence, and the colour is that of its mirror reflection in daylight. They and ε are means over polarisations. The film is free-standing and has that mean ε, and the sunlight is AM1.5G. The sphere is far smaller than the wavelength, and a value for a range is a mean over photon energy.", "The lowest plasmon is taken as the first energy at which ε₁ rises through zero with an ε₂ under 2, or under 5 if that zero is sharp. The strongest peak of energy loss can lie far higher. Over 8 eV ε₁ often grazes zero, so the plasmon can be many eV wide, and another zero could have counted. Its energy hasn't been tested against measurement."], "values": {"unscreened_plasma_energy_of_free_electrons_eV": 7.29, "least_unscreened_plasma_energy_over_polarisations_eV": 5.94, "polarisation_of_plasmon_and_onset": "along a", "lowest_plasmon_eV": 11.78, "interband_onset_eV": null, "reflectance_percent": {"450 nm": 85, "550 nm": 86, "633 nm": 85, "650 nm": 85}, "permittivity_at_633_nm": {"ε1": -37, "ε2": 24}, "interband_ε2": {"0.5 eV": 114, "0.75 eV": 83, "1 eV": 72, "1.25 eV": 60, "1.5 eV": 48, "2 eV": 21, "3 eV": 6.2, "5 eV": 1.8}, "plasmonic_quality_−ε1/ε2_at_633_nm": 1.6, "colour_CIELAB": {"L*": 94, "a*": 0, "b*": 0, "C*": 0}, "sunlight_absorbed_by_an_opaque_piece_percent": 15, "daylight_through_a_10_nm_film_percent": 14, "width_of_hyperbolic_range_eV": 0.0, "absorption_of_a_small_sphere_in_water_um2_per_um3": {"400 to 700 nm": 5.6, "700 to 1350 nm": 1.5}, "mean_interband_ε2_from_800_to_2500_nm": 72}, "structure": {"cell": {"a": 3.156, "b": 17.069, "c": 6.094}, "sites": [["In", "2a", 0, 0, 0], ["In", "4i", 0, 0.3321, 0], ["In", "4j", 0, 0.3361, 0.5], ["Sb", "2d", 0, 0, 0.5]], "relaxed_in": "r²SCAN", "starting_structure": "a calculated one from the Alexandria database"}, "ground_state": {"method": "r²SCAN", "program": "dft", "energy_above_hull_meV_per_atom": 100, "magnetic_order": "none"}, "notes_on_the_results": {"notes": ["The free electrons' plasma energy is 7.29 eV (8.2 along a, 5.9 along b and 7.6 along c). The plasmon is given for light polarised along a, where the crystal conducts best. With the transitions between bands, the lowest plasmon lies at 11.78 eV, where that polarisation's ε₁ rises through zero and ε₂, with the free electrons' part, is 0.16.", "For light polarised along a, the ε₂ of the transitions between bands is already over 1 at 0.3 eV, the lowest energy that is looked at, so no onset is given. A clear window, in which it stays under 1 just above the plasmon, is looked for only where the plasmon lies under 5 eV.", "At 633 nm, depending on the polarisation, it reflects 86% along a, 83% along b and 86% along c, a contrast of 3 points.", "The absorption of a small sphere of it in water has no strong, clear peak between 0.5 and 5 eV, but rises to 175 μm² per μm³ by 5 eV. The sphere's plasmon needs ε₁ near −3.5 and a small ε₂.", "The remaining notes are on the crystal's structure and ground state.", "The crystal's relaxation began in space group Amm2 with 6 atoms in the primitive cell, and ended within 0.03 Å of the higher symmetry of space group Cmmm."]}, "run_times": {"this_property": ["r²SCAN single point with independent-particle optics (6 atoms, 360 k-points, 180-point k-mesh for the optics, 88 bands, k·p interpolation between the k-points): 2.2 min on 4 vCPUs (Intel Xeon)."]}}